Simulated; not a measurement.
{"formula": "Zr3RhAu2Zn3", "space_group": "P-62m", "property": "Bader charges", "method": {"name": "r²SCAN, with Bader's analysis of the density", "program": "our DFT code", "known_error": "In our tests on over 100 crystals, our DFT code's and VASP's mean charges of an element differed by 0.01 e in the median, and by about 0.3 e at most, in perchlorates, where our DFT code's match a calculation with all the electrons."}, "notes": ["A Bader charge is not an oxidation state: in a salt it's usually smaller, and in an alloy it also counts how the atoms share the space.", "Our own script averages the atoms' charges, and gives any maximum of the density on a bond between two like atoms of a non-metal or metalloid to those atoms.", "Electrons between the atoms, as in an electride, count as an atom's unless the density has a maximum there.", "The values leave out spin–orbit coupling."], "structure": {"cell": {"a": 7.508, "c": 3.223}, "sites": [["Zr", "3f", 0.3661, 0, 0], ["Rh", "1a", 0, 0, 0], ["Au", "2d", "1/3", "2/3", 0.5], ["Zn", "3g", 0.7154, 0, 0.5]], "relaxed_in": "r²SCAN", "starting_structure": "a calculated one from the Open Quantum Materials Database"}, "values": {"mean_charges_e": {"Zr": 1.56, "Rh": -1.1, "Au": -1.62, "Zn": -0.12}, "mean_basin_volumes_Å3": {"Zr": 14.4, "Rh": 20.2, "Au": 24.1, "Zn": 15.3}}, "ground_state": {"method": "r²SCAN", "program": "our DFT code", "energy_above_hull_meV_per_atom": 47, "magnetic_order": "none"}, "run_times": {"this_property": ["Our DFT code, r²SCAN single point with Bader charges (9 atoms, 735 k-points): 33 s on 4 vCPUs (AMD EPYC)."]}}